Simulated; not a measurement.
{"formula": "Mn2GaC", "space_group": "R-3m", "property": "relaxed structure and formation energy", "method": {"name": "r²SCAN", "program": "dft", "known_error": "On magnetic metals in our tests, it missed measured formation enthalpies by 0.08 eV per atom and volumes by 2% on average. Its competing phases and elements may have used any of our builds. Put on one zero, their energies agreed within 0.13 meV per atom in nine of ten, but about one magnetic run in fifty ended in another state."}, "notes": ["A learned potential took the relaxation's first steps, and DFT finished it. No distortion of lower symmetry was looked for, except any that an order of spins or orbitals brings, so the crystal may be unstable against one.", "The hull is built from a list of measured and predicted phases of these elements, in the same method. Most of those were relaxed by a learned potential and then loosely by DFT, which in a few left the potential's cell as it was.", "In our tests the cohesive energies of 22 transition metals missed by 0.4 eV per atom on average, and a compound carries its elements' errors in proportion.", "The states at the Fermi level are averaged over about 0.1 eV.", "r²SCAN can give a metal moments that are too large, or that the real one lacks, and can choose the wrong order."], "caution": "Some of these results are doubtful; see the notes after them.", "values": {"formation_energy_eV_per_atom": -0.145, "energy_above_hull_meV_per_atom": 28, "cohesive_energy_eV_per_atom": 4.37, "band_gap_eV": 0.0, "states_at_fermi_level_per_eV_per_atom": 0.27, "unenhanced_sommerfeld_coefficient_mJ_per_K2_per_mol_of_atoms": 0.64, "density_g_per_cm3": 7.03, "volume_Å3_per_atom": 11.31, "magnetic_order": "antiferromagnetic", "kind_of_order_is_decided_in_this_method": true, "net_moment_μB_per_formula_unit": 0.0, "dimensions_of_bonding": 3, "is_polar": false, "nearest_neighbours_Å": {"Mn–C": 1.98, "Mn–Ga": 2.67}, "neighbours": {"Mn": "3 C at 1.98 Å, 3 Ga at 2.67 Å and 9 Mn (3 at 2.72 and 6 at 2.87 Å)", "Ga": "6 Mn at 2.67 Å and 6 Ga at 2.87 Å [cuboctahedron]", "C": "6 Mn at 1.98 Å [CMn₆ octahedron, angles 87 to 93°]"}, "lowest_mixture_of_other_formulas": [{"formula": "Mn3GaC", "space_group": "Pm-3m", "share_of_atoms": 0.625, "formation_energy_eV_per_atom": -0.159, "structure_is_from": "the Materials Project"}, {"formula": "MnGa", "space_group": "P4/mmm", "share_of_atoms": 0.25, "formation_energy_eV_per_atom": -0.236, "structure_is_from": "the Materials Project"}, {"formula": "C", "share_of_atoms": 0.125}], "energy_above_that_mixture_meV_per_atom": 13}, "measured": ["Measured on Mn2GaC (P63/mmc): density 6.96 g/cm³ (theoretical density from lattice parameters)."], "structure": {"cell": {"a": 2.871, "c": 19.019}, "sites": [["Mn", "6c", 0, 0, 0.2232], ["Ga", "3a", 0, 0, 0], ["C", "3b", 0, 0, 0.5]], "relaxed_in": "r²SCAN", "before_relaxation": {"source": "a calculated one from the Alexandria database", "space_group": "R-3m", "cell": {"a": 2.886, "c": 18.806}, "sites": [["Mn", "6c", 0, 0, 0.2227], ["Ga", "3a", 0, 0, 0], ["C", "3b", 0, 0, 0.5]]}}, "notes_on_the_results": {"notes": ["Through its 3 C, Mn shares edges with 3 Mn, and corners with 9 Mn (Mn–C–Mn 93 to 180°). That count leaves out Ga.", "The formation energy is relative to antiferromagnetic δ-Mn (lower in r²SCAN than its usual form), α-Ga and graphite.", "The crystal lies 28 meV per atom above another structure of this formula, one built by analogy with a form of Cr₂GaC, in space group P6_3/mmc. That structure has a formation energy of −0.173 eV per atom and 11.3 Å³ per atom, and is listed with 8 atoms in its primitive cell. On its own mesh of k-points, that structure's gap is zero in r²SCAN.", "Its electrons could fill whole bands, but these overlap the next by at least 1.02 eV."]}, "run_times": {"relaxation_and_ground_state": ["The learned potential PET-OMat, first guess at the structure, which DFT may not use (4 atoms): 7 s on 4 vCPUs (AMD EPYC).", "r²SCAN single point, 10 runs: from 5 s (4 atoms, 256 k-points, spin-polarised) to 12 s (4 atoms, 968 k-points, spin-polarised, light settings) on 4 vCPUs (Intel Xeon), summing to 82 s.", "r²SCAN single point, 8 runs (spin-polarised): from 3 s (8 atoms, 484 k-points, light settings) to 14 s (16 atoms, 288 k-points, light settings) on 16 vCPUs, summing to 55 s.", "r²SCAN relaxation (4 atoms, 1,024 k-points, spin-polarised, 6 steps): 19 s on 4 vCPUs (Intel Xeon).", "r²SCAN relaxation, 3 runs (spin-polarised): from 6 s (8 atoms, 484 k-points, 5 steps) to 12 s (4 atoms, 6,125 k-points, 5 steps) on 16 vCPUs (Intel Xeon), summing to 25 s.", "r²SCAN single point with band energies (8 atoms, 1,323 k-points, bands at 266 k-points, spin-polarised): 14 s on 16 vCPUs (Intel Xeon).", "Together these used 32 vCPU-minutes."]}}